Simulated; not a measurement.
{"formula": "CaCuGa4", "space_group": "Cmcm", "property": "plasma frequency and Fermi velocity", "method": {"name": "r²SCAN", "program": "The DFT code and BoltzTraP2 26.3.1", "known_error": "In our tests on 28 metals, its plasma frequencies missed the measured ones by 13% in the median and were mostly too high, most of all in the magnets Fe and FeSn, at 1.7 and 2.6 times the measured."}, "notes": ["BoltzTraP2 interpolated the bands from 16601 irreducible k-points. The sums over the Fermi surface are at 300 K, without spin–orbit coupling. The plasma frequency is Drude's, unscreened. All electrons are taken to have one mean free path λ, which isn't calculated. Correlations that make electrons heavier are left out."], "values": {"plasma_frequency_eV": 5.51, "rms_fermi_velocity_1e5_m_per_s": 8.81, "resistivity_times_mean_free_path_1e-16_ohm_m2": 15.4, "lowest_plasma_frequency_eV": 5.15, "highest_plasma_frequency_eV": 6.15, "resistivity_times_mean_free_path_along_best_axis_1e-16_ohm_m2": 13.5, "resistivity_times_mean_free_path_along_worst_axis_1e-16_ohm_m2": 16.8}, "structure": {"cell": {"a": 4.115, "b": 15.353, "c": 6.738}, "sites": [["Ca", "4c", 0, 0.3779, 0.25], ["Cu", "4c", 0, 0.7252, 0.25], ["Ga", "4a", 0, 0, 0], ["Ga", "4c", 0, 0.5676, 0.25], ["Ga", "8f", 0, 0.1819, 0.0538]], "relaxed_in": "r²SCAN", "starting_structure": "a calculated one from the Alexandria database"}, "ground_state": {"method": "r²SCAN", "program": "dft", "energy_above_hull_meV_per_atom": 46, "magnetic_order": "none"}, "notes_on_the_results": {"notes": ["The plasma frequency is 6.15 eV along a, 5.19 along c and 5.15 along b, with a root mean square of 5.51. On their own k-mesh, these sums have 0.27 states per eV and atom at the Fermi level.", "The resistivity times λ is 13.5 × 10⁻¹⁶ Ω m² along a, 16.3 along c and 16.8 along b, with a harmonic mean of 15.4."]}, "run_times": {"this_property": ["r²SCAN single point with band energies, 28 runs (12 atoms, 240 k-points): from 11 s (bands at 80 k-points) to 52 s (bands at 1,619 k-points) on 16 vCPUs, summing to 17 min.", "BoltzTraP2, band interpolation and Boltzmann transport, 5 runs (12 atoms, 7 bands): from 11 s (80 irreducible k-points) to 75 s (2,978 irreducible k-points) on 4 vCPUs (AMD EPYC), summing to 2.1 min.", "BoltzTraP2, band interpolation and Boltzmann transport, 2 runs (12 atoms, 7 bands): 3.4 min (8,096 irreducible k-points) and 21 min (16,601 irreducible k-points) on 32 vCPUs (Intel Xeon).", "Together these used 18 vCPU-hours."]}}